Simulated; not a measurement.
{"material": "amorphous Ti₄₇Si₃₁Nb₂₂ oxide", "nominal_atomic_percent": {"Nb": 7.07, "O": 67.85, "Si": 9.97, "Ti": 15.11}, "how_its_cells_were_made": "The learned potential PET-MAD-S 1.6 cooled 6 melts of about 100 atoms (starting temperature 3600 to 4000 K) at 79 to 87 K/ps, with its pressure corrected to DFT's, to 45% of their starting temperature, and then to 300 K in a few ps. VASP, in r²SCAN+rVV10 without spin, then relaxed each glass's atoms and volume at 0 K. Springs kept the hot anions from pairing. So fast a quench leaves more disorder than a real glass has, and the composition may really crystallise or unmix.", "cell": "Number 3 of 6. One cell's values scatter about the glass's.", "atoms_in_the_cell": {"Nb": 8, "O": 70, "Si": 10, "Ti": 15}, "structure": {"method": "A learned potential's quench, last relaxed in r²SCAN+rVV10 by our DFT code.", "cubic_cell_side_angstrom": 11.02, "positions_angstrom": {"Nb": [[7.71, 7.69, 3.84], [9.02, 6.71, 0.95], [2.08, 4.93, 3.86], [8.51, 10.71, 8.45], [10.37, 10.63, 2.9], [3.39, 0.31, 9.54], [3.71, 8.8, 7.75], [10.93, 3.93, 6.17]], "O": [[9.19, 3.74, 4.26], [1.89, 6.99, 3.57], [6.91, 10.64, 0.7], [8.85, 0.68, 2.01], [10.74, 3.2, 2.17], [9.15, 10.63, 10.43], [10.22, 1.75, 10.99], [7.68, 1.29, 9.37], [5.44, 8.05, 7.94], [1.31, 5.25, 6.43], [3.22, 6.67, 7.31], [4.47, 2.37, 4.66], [5.71, 1.78, 6.98], [9.62, 5.29, 6.25], [2.6, 4.29, 2.28], [5.94, 3.45, 8.99], [1.17, 3.51, 4.65], [7.54, 3.61, 6.23], [3.58, 5.15, 5.02], [5.56, 5.85, 6.5], [6.6, 3.65, 3.73], [7.6, 2.91, 0.42], [2.21, 8.13, 1.13], [0.31, 0.82, 3.92], [6.35, 1.08, 3.22], [11.01, 5.49, 3.62], [10.9, 4.23, 10.72], [7.55, 5.88, 4.51], [0.23, 9.09, 3.61], [8.43, 3.79, 8.84], [8.67, 9.82, 3.54], [10.79, 6.93, 0.54], [4.89, 10.89, 5.12], [3.7, 3.83, 10.31], [5.71, 8.31, 0.13], [3.82, 4.21, 7.56], [5.93, 5.35, 0.05], [8.1, 0.77, 7.02], [3.57, 9.43, 9.66], [3.85, 10.68, 7.55], [1.6, 0.5, 9.7], [10.49, 6.43, 8.42], [0.01, 3.76, 8.05], [9.42, 7.44, 2.84], [0.26, 7.56, 6.17], [1.64, 2.38, 0.67], [2.29, 1.25, 5.84], [10.71, 2.01, 6.14], [10.46, 0.13, 8.46], [9.17, 7.81, 5.16], [8.52, 5.65, 10.43], [4.77, 2.82, 2.04], [7.73, 6.91, 7.46], [0.42, 10.48, 6.1], [0.18, 10.5, 1.25], [7.12, 6.88, 2.09], [3.72, 1.92, 8.46], [7.08, 9.65, 9.24], [3.83, 8.63, 5.85], [8.97, 5.04, 1.94], [1.8, 6.6, 9.51], [1.74, 8.61, 7.79], [6.42, 8.13, 5.44], [8.29, 8.35, 0.27], [3.54, 9.11, 3.22], [6.37, 9.11, 3.18], [0.36, 9.16, 9.84], [9.41, 9.02, 7.63], [3.98, 1.19, 0.05], [4.15, 6.76, 2.22]], "Si": [[0.75, 0.95, 5.53], [7.0, 9.23, 10.81], [5.51, 2.49, 3.43], [4.0, 5.45, 6.56], [2.92, 7.79, 2.54], [6.29, 7.25, 6.83], [7.68, 4.26, 4.76], [0.14, 2.93, 0.63], [4.29, 3.38, 8.86], [9.97, 4.37, 2.97]], "Ti": [[8.33, 1.24, 0.15], [0.13, 9.61, 7.63], [7.18, 4.23, 10.28], [7.21, 2.4, 7.6], [10.88, 7.47, 4.23], [11.0, 10.89, 10.45], [1.18, 7.75, 10.7], [9.44, 7.03, 6.93], [4.14, 1.24, 6.08], [1.34, 6.66, 7.63], [3.41, 2.87, 0.82], [9.99, 4.7, 9.22], [7.26, 10.73, 2.59], [5.59, 6.77, 1.09], [4.84, 9.26, 4.51]]}}, "density": {"method": "The volume that VASP's r²SCAN+rVV10 gave after the learned potential's quench.", "known_error": "It was 4% from the measured density (root mean square) in 45 oxide glasses and dense films.", "g_per_cm3": 3.55}, "thermal_conductivity": {"method": "Calculated by the harmonic theory of Allen and Feldman, in r²SCAN+rVV10 without spin, by our plane-wave PAW DFT code. That relaxed the cell's atoms again at its volume, to 0.003 eV/Å, and found its force constants by perturbation theory, at 500 eV and Γ. They were interpolated to 4×4×4 wavevectors, with the long-ranged forces of the Born charges. A mode's diffusivity sums its couplings to the others by the heat flux, and we gave that sum's delta function a Gaussian's standard deviation of 1.3 meV, which is four spacings of the lower half of the modes. The modes have Bose–Einstein statistics, and the structure is frozen at every temperature. Anharmonicity, the long free paths of sound waves, any electrons' heat and a film's interfaces are left out.", "known_error": "It usually reads low, and it failed its check on films. For about 55 bulk oxide glasses at room temperature, it gave a median 0.8 of the measured value, and 0.65 to 1.1 for eight in ten. About a quarter of those were measured as diffusivities, which we multiplied by our own heat capacities. For 19 oxide and nitride films the median was 0.8 too, but that range was 0.5 to 1.6, and it predicted the changes between one laboratory's films no better than assuming none. In–Zn and In–Ga–Zn oxides read 0.45 to 0.75, and no oxide of Hf or Zr could be checked. Other temperatures are nearly unchecked, and the cold values can be much lower still, as Si₃N₄'s was at 100 K.", "at_300_k_w_per_m_k": 0.893, "along_x_y_and_z_at_300_k_w_per_m_k": [0.885, 0.901, 0.892], "by_temperature_w_per_m_k": {"100 K": 0.421, "150 K": 0.596, "200 K": 0.725, "250 K": 0.821, "300 K": 0.893, "400 K": 0.99, "500 K": 1.05, "600 K": 1.08}}, "dielectric_response": {"method": "Perturbation theory in r²SCAN+rVV10 by our DFT code, on a shifted 2×2×2 mesh, with the ions' part from the harmonic modes at Γ. One soft mode can dominate that part in a cell.", "known_error": "These weren't themselves checked against measurements. In 356 oxide cells both constants were a median 2% above those of a method in VASP, whose static constant erred by about 25% against measured oxides. That one was 1.6 to 1.8 times too high for five of nine films with much La or Zr, and only 0.4 to 0.6 of the four highest measured constants, those of Nb₂O₅, SrTa₂O₆, LaLuO₃ and a bismuth borate.", "electronic_dielectric_constant": 4.06, "static_dielectric_constant": 16.4, "mean_born_charges_e": {"Nb": 5.63, "O": -2.28, "Si": 4.16, "Ti": 4.87}}, "run_times": ["r²SCAN+rVV10 relaxation, perturbation theory with a field and Allen–Feldman sums in our DFT code (103 atoms): 637 s on 16 vCPUs (AMD EPYC)."]}